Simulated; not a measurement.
{"formula": "Rb2Ag4S3", "space_group": "C2/m", "property": "point defect", "of": {"defect": "Cl on S's site", "site": ["S", "4i", 0.3614, 0, 0.4596]}, "method": {"name": "DD-RSH-CAM supercell at one k-point, with the atoms held where r²SCAN left them after a search in PBEsol, and corrected for its size", "program": "VASP 6.6.1, with our DFT code for the band gap and the permittivities, and pydefect 0.10.1 for the correction", "known_error": "Seventeen donors' levels were 0.19 eV from measured ones on average, but the six deeper than 0.1 eV were 0.4 off and the worst 1.7."}, "notes": ["Charges from +1 to −1 were calculated, in a supercell of 54 atoms whose images lie 11.1 Å apart. There, at one mean-value k-point, away from Γ, VASP relaxed 13 defect structures with PBEsol, and then, with r²SCAN, the best at each charge that the defect held. A relaxation stops, often at its first step in the second functional, once it is predicted to gain under 4 meV more in the first or 8 meV in the second, and that gain is counted. One that runs out of steps may have up to 50 meV left. The size correction (after Kumagai and Oba) uses a static permittivity of 8 to 22 by axis, from our DFT code's perturbation theory with r²SCAN. That functional gives this crystal a direct gap of only 0.44 eV, so the permittivity is a rough one, from a coarse k-mesh that avoids the points of high symmetry. Of three sites it is on the one that is lowest at a charge of +1, by 0.00 and 0.22 eV in PBEsol. Its other charges were started only there, and on another site its levels may differ.", "Only the nearest neighbours are listed, so longer bonds may be left out.", "A shallow level's depth isn't the hybrid's own, since the model takes its mass and permittivity from the study in r²SCAN.", "The remaining notes are on the crystal's structure and ground state.", "r²SCAN puts Cu's and Ag's filled d levels too high, so such a compound's gap is typically 0.6 to 1.1 eV too narrow, and can close."], "caution": "Some of these results are doubtful; see the notes after them.", "values": {"host_band_gap_eV": 1.39, "stable_charges": [1, 0], "transition_levels": [{"charges": "+1/0", "above_valence_band_eV": 1.37, "below_conduction_band_eV": 0.02, "kind": "shallow donor"}]}, "structure": {"cell": {"a": 18.093, "b": 4.3, "c": 11.851, "beta": 108.39}, "sites": [["Rb", "4i", 0.1688, 0, 0.3407], ["Rb", "4i", 0.3113, 0, 0.1581], ["Ag", "4i", 0.0841, 0, 0.5833], ["Ag", "4i", 0.0873, 0, 0.0079], ["Ag", "4i", 0.4813, 0, 0.8688], ["Ag", "4i", 0.4882, 0, 0.6258], ["S", "4i", 0.0324, 0, 0.7742], ["S", "4i", 0.347, 0, 0.8929], ["S", "4i", 0.3614, 0, 0.4596]], "relaxed_in": "r²SCAN", "starting_structure": "a calculated one from the Materials Project"}, "ground_state": {"method": "r²SCAN", "program": "our DFT code", "energy_above_hull_meV_per_atom": 1, "magnetic_order": "none"}, "notes_on_the_results": {"notes": ["Those differ slightly, which adds to the error of any difference between the runs, and can by itself fail a check.", "VASP then ran DD-RSH-CAM on three of the defect's structures and on the perfect cell, with the atoms held. Those are the states that were stable in r²SCAN or might become so, and the hybrid hasn't tested any other charge. The valence-band top is the perfect cell's highest level, moved by r²SCAN's step from its k-point to the true top, and the gap of 1.4 eV is DD-RSH-CAM's by our DFT code. DD-RSH-CAM's share of exact exchange falls from 100% at short range to 16% at long range, which is the inverse of the crystal's electronic permittivity, and is half way between at 0.4 Å.", "As the Fermi level rises through the gap, the defect's charge goes from +1 to 0. (+1/0) is shallow: no deeper state of its electron was found, and a hydrogen-like model with a calculated band mass of 0.31 free-electron masses binds it by roughly 0.022 eV. No negative state was found to be stable in the gap (though −1 misses by only 0.01 eV).", "Counting from the valence-band top, the study from r²SCAN's energies, in HSE06's gap of 0.9 eV, has (+1/0) shallow, about 0.022 eV from the conduction-band bottom by a hydrogen-like model.", "At a charge of +1, it has 4 Ag at 2.62 to 3.25 Å and 4 Rb at 3.19 to 3.46 Å, where S had 4 Ag at 2.48 to 3.19 Å and 4 Rb at 3.32 to 3.40 Å.", "In DD-RSH-CAM some of the charge is in a band at a charge of 0, so that state is left out.", "These further numbers aren't settled. A state at a charge of 0 isn't counted, since some of the charge is in a band. If it is counted, then by DD-RSH-CAM's own states, at +1, 0 and −1, (+1/0) lies 0.15 eV inside the conduction band. The energy of so spread an electron depends on the cell. At its one k-point, the perfect crystal's lowest empty level lies 0.50 eV above the conduction-band bottom, and the electron gains up to 0.26 eV by exchange with itself."]}, "run_times": {"this_property": ["Our DFT code, r²SCAN DFPT permittivity and Born charges with their ground state (18 atoms, 120 k-points, further k-points of its own for the field's response): 3.2 min on 16 vCPUs (AMD EPYC).", "Our DFT code, RPA@r²SCAN dielectric matrix at one q-point with its ground state (18 atoms, 3 k-points, 1,825 empty bands, 150 eV screening cutoff): 68 s on 16 vCPUs (AMD EPYC).", "Our DFT code, DD-RSH-CAM single point (18 atoms, 60 k-points): 5.1 min on 32 vCPUs (Intel Xeon).", "Our DFT code, r²SCAN single point (18 atoms, 24 k-points): 15 s on 4 vCPUs (AMD EPYC).", "Our DFT code, HSE06 single point, 2 runs (18 atoms, 60 k-points): 3.3 to 4.1 min each on 32 vCPUs (AMD EPYC).", "Our DFT code, r²SCAN single point with band energies (18 atoms, 60 k-points, bands at 4 k-points): 25 s on 4 vCPUs (AMD EPYC).", "Our DFT code, r²SCAN DFPT permittivity and Born charges with their ground state (18 atoms, 25 k-points): 4.7 min on 16 vCPUs (AMD EPYC).", "Our DFT code, r²SCAN DFPT Γ-point phonons with their ground state (18 atoms, 25 k-points): 23 min on 16 vCPUs (AMD EPYC).", "pydefect, finite-size charge corrections, 14 runs: 2 to 3 s each on 4 vCPUs, summing to 38 s.", "Its runs, timed or not, include those on the perfect crystal, and the semilocal search for the defect's structures."]}}